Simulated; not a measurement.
{"formula": "Ag2HgSiSe2S2", "space_group": "C2", "property": "lattice thermal conductivity", "of": {"temperature_K": 300}, "method": {"name": "the phonons' Boltzmann equation with three-phonon, four-phonon and isotope scattering, and wave-like tunnelling between branches, on forces from r²SCAN", "program": "The DFT code, phono3py 4.13 and FourPhonon 1.3, with our own scripts for the force constants", "known_error": "In our tests near 300 K, some in PBEsol, crystals that were too anharmonic for this method or had imaginary modes came out at 0.3 to 4 times the measured value."}, "notes": ["Se and S are ordered here on sites with like surroundings, over which a real sample may mix them at random. The conductivity is the ordered model's. Scattering by disorder is left out, so the disordered alloy's may be several times lower, above all where it mixes unlike masses.", "Wavevectors q are in the reciprocal axes of the conventional cell.", "The values leave out spin–orbit coupling.", "The remaining notes are on the crystal's structure and ground state.", "r²SCAN puts Cu's and Ag's filled d levels too high, so such a compound's gap is typically 0.6 to 1.1 eV too narrow, and can close."], "caution": "Some of these results are doubtful; see the notes after them.", "structure": {"cell": {"a": 13.01, "b": 5.686, "c": 5.719, "beta": 115.34}, "sites": [["Ag", "4c", 0.2474, 0, 0.2932], ["Hg", "2a", 0, 0.567, 0], ["Si", "2b", 0, 0.0476, 0.5], ["Se", "4c", 0.1254, 0.8135, 0.8263], ["S", "4c", 0.1044, 0.2489, 0.3724]], "relaxed_in": "r²SCAN", "starting_structure": "a calculated one from the Open Quantum Materials Database"}, "values": {"conductivity_W_per_m_K": null}, "ground_state": {"method": "r²SCAN", "program": "dft", "energy_above_hull_meV_per_atom": 37, "magnetic_order": "none"}, "notes_on_the_results": {"notes": ["The conductivity isn't settled, since at 300 K the calculated widths of its phonons are on average 14.7% of their frequencies, and we trust this perturbation theory only up to 8%. Without four-phonon scattering, whose calculated rates are unsure once they are so high, the mean width would be 8.6%. The fitted force constants give no imaginary phonon.", "The solution itself came to 0.27 W/(m K), as a mean over directions. That and the figures below may be far off, and count as no values. In our tests, crystals that were too anharmonic mostly came out at 0.4 to 0.9 times their measured conductivities, but CuI at 4 times. The force constants were fitted to the forces in 178 randomly displaced supercells, with Born charges found by perturbation theory with r²SCAN.", "By direction, the solution came to 0.27 W/(m K) along a, 0.25 along b and 0.29 along c.", "The heat capacity is 1.60 MJ/(m³ K). In displacements as large as classical thermal motion's, the cubic forces are 23% of the harmonic ones. The strongest bonds set that figure, which says little of a loosely held atom. Over all the modes, most of which carry little heat, the phonons' widths are on average 14.7% of their frequencies, and would be 8.6% without four-phonon scattering. Four-phonon collisions make 43% of the scattering of those that carry the heat.", "Half of the heat is carried by phonons below 28 cm⁻¹, and nine tenths below 194, in a spectrum that reaches 521 and whose widest gap runs from 298 to 382. Half is carried by free paths of over 0.95 nm, in modes that hold 2.1% of the heat capacity. Half is carried by phonons that are faster than 0.99 km/s, and half by those that live longer than 1.2 ps. These medians follow whichever modes still carry the heat, so more scattering can raise them.", "By frequency, in steps of 50 cm⁻¹ from zero, the shares of the heat are 67, 16, 5, 2, 2, 0, 0 and 4%, with 4% above 400. By branch, counted from the lowest at each wavevector, the first 6 carry 21, 20, 9, 5, 8 and 4%, and the other 18 together 33%.", "These are the 8 modes with the largest shares of the heat on this mesh of 1,210 wavevectors, each with its number of equivalent wavevectors, its frequency, speed and lifetime, and their joint share: branch 1 at q = (0, 0, 1/11), ×2, 8 cm⁻¹, 1.5 km/s, 23 ps, 3.2%; branch 1 at q = (1/5, 0, −1/11), ×2, 8 cm⁻¹, 1.6 km/s, 17 ps, 2.8%; branch 1 at q = (0, 1/11, 1/11), ×4, 9 cm⁻¹, 1.1 km/s, 17 ps, 2.4%; branch 2 at q = (1/5, 0, 0), ×2, 10 cm⁻¹, 1.6 km/s, 13 ps, 2.1%; branch 1 at q = (1/5, 0, 0), ×2, 7 cm⁻¹, 1.4 km/s, 16 ps, 2.1%; branch 1 at q = (1/5, 1/11, −1/11), ×4, 10 cm⁻¹, 1.3 km/s, 9.8 ps, 1.8%; branch 3 at q = (0, 0, 1/11), ×2, 20 cm⁻¹, 2.5 km/s, 4.0 ps, 1.7%; branch 2 at q = (0, 1/11, 1/11), ×4, 14 cm⁻¹, 1.8 km/s, 4.9 ps, 1.6%. The modes nearest Γ also stand for the longer waves that the mesh misses, so their shares, and those of the lowest frequencies, depend on the mesh. The four-phonon rates are sampled at random, so the lifetime and share of a mode that is scattered mostly that way can be far off.", "It would be 40% higher without four-phonon scattering, 1% higher with one isotope of each element, and the same by relaxation times, which treat every collision as resisting the flow. Tunnelling between modes gives 62% of it, or 0.17 W/(m K), which is left out of the shares of the heat above. Our own correction for the longest sound waves, which phono3py's mesh samples poorly, gives 4% of the conductivity. In grains of 100 nm, whose walls scatter every phonon, it is 0.27 W/(m K), or 100% as much. Of the heat in those grains, tunnelling aside, half is carried below 31 cm⁻¹ and nine tenths below 230, and the lowest three branches carry 47%. With the bulk crystal's tunnelling, the conductivity within such a grain is 0.26 W/(m K) along a, 0.25 along b and 0.28 along c. Tunnelling isn't calculated again for the mean values without four-phonon scattering, with one isotope of each element and in grains, but is held at 0.17 W/(m K).", "By the fitted force constants, the lowest optical mode at Γ is 23 cm⁻¹, with 46% of its kinetic energy on Hg, 38% on Ag and 13% on Se; and the lowest mode of the waves that double the cell, at q = (1/2, 1/2, 0), is 14 cm⁻¹, with 55% of its kinetic energy on Ag, 29% on Hg and 12% on Se. Under 40 cm⁻¹ the fit can be off by tens of cm⁻¹, and can hide a weak instability.", "At 300 K its phonons are strongly damped. Heat then also shifts their frequencies, which is left out, and can change the value by a third or more.", "A separate calculation of its harmonic spectrum, by frozen waves, found no imaginary mode at its own wavevectors."]}, "run_times": {"this_property": ["Drawing of randomly displaced supercells: 1 s on 4 vCPUs (Intel Xeon).", "r²SCAN single point, 96 runs: from 7 s (32 atoms, 12 k-points) to 28 s (40 atoms, 9 k-points) on 16 vCPUs (AMD EPYC), summing to 24 min.", "r²SCAN single point, 86 runs: from 14 s (24 atoms, 9 k-points) to 28 s (32 atoms, 9 k-points) on 4 vCPUs (AMD EPYC), summing to 31 min.", "r²SCAN DFPT permittivity and Born charges with their ground state (8 atoms, 128 k-points, 784-point k-mesh for the density and further k-points of its own for the field's response): 3.1 min on 16 vCPUs (AMD EPYC).", "phono3py and FourPhonon, phonon Boltzmann transport with three-phonon scattering and randomly sampled four-phonon processes, after a fit of force constants to given forces (8 atoms, 1,210 three-phonon q-points): 5.8 min on 16 vCPUs (AMD EPYC).", "Together these used 11 vCPU-hours."]}}